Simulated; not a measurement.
{"formula": "ZnInGaO4", "space_group": "R3m", "property": "point defect", "of": {"defect": "interstitial Ag"}, "method": {"name": "r²SCAN supercell at one k-point, searched from several starting structures in PBEsol, corrected for its size, and set against HSE06's band edges, with the energies of the states that are stable or nearly so from a larger supercell of 175 atoms", "program": "VASP 6.6.1, with our DFT code for the band edges and the permittivity, and pydefect 0.10.1 for the correction", "known_error": "Twenty-nine levels of Ti to Cu, nearly all in tetrahedral semiconductors, were 0.2 eV from measured ones on average, but both in gaps of over 3.5 eV were 0.8 too high; formation energies were 0.5 eV off for Schottky and Frenkel pairs, nearly all in halides, and a like calculation of neutral oxygen vacancies was 0.8 eV off; those tests had no larger supercell and no 4d or 5d guest."}, "notes": ["Charges from +3 to −1 were calculated, in a supercell of 63 atoms whose images lie 9.9 Å apart. There, at one mean-value k-point, away from Γ, VASP relaxed 34 defect structures with PBEsol, and then, with r²SCAN, the best at each charge that the defect held. A relaxation stops, often at its first step in the second functional, once it is predicted to gain under 4 meV more in the first or 8 meV in the second, and that gain is counted. One that runs out of steps may have up to 50 meV left. The size correction (after Kumagai and Oba) uses a static permittivity of 9.4 to 13.0 by axis.", "Where Ag has a partly filled d or f shell, its levels are less sure, since r²SCAN misplaces such a shell.", "The remaining notes are on the crystal's structure and ground state.", "The gap of an oxide of Zn, Cd, In or tetravalent Sn in r²SCAN is often half the real one."], "structure": {"cell": {"a": 3.311, "c": 25.764}, "sites": [["Zn", "3a", 0, 0, 0], ["In", "3a", 0, 0, 0.2157], ["Ga", "3a", 0, 0, 0.4316], ["O", "3a", 0, 0, 0.0977], ["O", "3a", 0, 0, 0.3553], ["O", "3a", 0, 0, 0.5074], ["O", "3a", 0, 0, 0.9235]], "relaxed_in": "r²SCAN", "starting_structure": "a calculated one from the Materials Project"}, "values": {"host_band_gap_eV": 3.01, "stable_charges": [3, 2, 1, 0], "transition_levels": [{"charges": "+3/+2", "above_valence_band_eV": 0.41, "below_conduction_band_eV": 2.6}, {"charges": "+2/+1", "above_valence_band_eV": 0.9, "below_conduction_band_eV": 2.11}, {"charges": "+1/0", "above_valence_band_eV": 2.98, "below_conduction_band_eV": 0.03, "kind": "shallow donor"}], "formation_energy_with_fermi_level_at_valence_band_top_eV": {"+3": 0.02, "+2": 0.43, "+1": 1.33, "0": 4.31}, "formation_energy_with_fermi_level_in_mid_gap_eV": 2.83, "growth_for_these_energies": {"favours_the_defect": "most", "chemical_potentials_from_elements_at_0_K_eV": {"Ag": 0.0}, "in_equilibrium_with": ["elemental Ag"]}, "unpaired_electrons": {"+3": 2, "+2": 1, "+1": 0}, "capture_of_a_carrier": {"charge_before": 2, "captures": "electron", "zero_phonon_line_eV": 2.11, "relaxation_energy_eV": 0.81, "mean_phonon_energy_meV": 55, "huang_rhys_factor": 14.7, "classical_barrier_to_nonradiative_capture_eV": 0.52, "emission_peak_if_radiative_eV": 1.3, "emission_width_at_300_K_eV": 0.56}}, "ground_state": {"method": "r²SCAN", "program": "our DFT code", "energy_above_hull_meV_per_atom": 22, "magnetic_order": "none"}, "notes_on_the_results": {"notes": ["Aligned by the mean electrostatic potential, HSE06's valence-band top lies 0.96 eV below r²SCAN's, and its conduction-band bottom 0.29 eV above r²SCAN's, whose gap is 1.76 eV with the supercell's settings. Unless it is said below, a deep level stays put while those edges move, so its depth changes by that edge's shift.", "With r²SCAN, VASP also relaxed the states that are stable or nearly so in a larger supercell, of 175 atoms whose images lie 12.8 Å apart, and corrected them likewise. That changed their energies by −0.37 eV at +3, −0.18 eV at +2 and −0.11 eV at +1. The results include those changes, while the structures, the relaxation that follows a capture and any other state's energy are the first cell's. Counting from the valence-band top, the first cell alone gave (+3/+2) at 0.22 eV; (+2/+1) at 0.83 eV; (+1/0) shallow, about 0.029 eV from the conduction-band bottom by a hydrogen-like model. A still larger cell might move (+3/+2) and the formation energy by up to as much again, either way.", "The level (+1/0) is shallow: no deeper state of its electron was found by a search that began in PBEsol, and a hydrogen-like model with a calculated band mass of 0.23 free-electron masses binds it by roughly 0.029 eV.", "At a charge of +1, it has 6 O at 2.24 to 2.51 Å and 3 Zn at 2.41 Å. At a charge of +2, with one unpaired electron and 65% of the atoms' spin on one Ag and two O, it has 6 O at 2.16 to 2.45 Å and 3 Zn at 2.42 Å. At a charge of +3, with two unpaired electrons, it has 6 O at 2.18 to 2.29 Å and 3 Zn at 2.43 Å.", "At a charge of +2 the defect can capture an electron from the conduction-band bottom, which frees 2.11 eV. The atoms then move, by 2.6 amu^½ Å in mass-weighted distance, and give 0.81 eV to phonons, so the emission peaks at 1.30 eV. Of that relaxation, 0.29 eV is the correction for the cell's size, mostly for the ions' polarisation beyond it. The motion and its forces are only those within the cell. By the forces that set off that motion, the phonons' mean energy is 55 meV, and so the Huang–Rhys factor is 15. That makes the band 0.50 eV wide at half its height in the cold, and 0.56 eV at 300 K. The two states' parabolas cross 0.52 eV up, which is the classical barrier to capture without light. Any error in HSE06's gap passes into these energies. Stiff modes rule the phonons' mean energy, so the Huang–Rhys factor is a lower bound. This isn't the light of a transition within Ag's own d or f shells, which wasn't calculated. In our tests in GaN, this method's emission peaks were 0.15 to 0.9 eV too low.", "The size correction reaches 2.5 eV in the first supercell, so the energy at a charge of +3 is less sure. The level (+3/+2) lies inside r²SCAN's own valence band, and would leave the gap if it moved with that edge to HSE06's. The level (+2/+1) lies inside r²SCAN's own valence band, and would leave the gap if it moved with that edge to HSE06's. Each charge's spin was chosen at a k-point that splits degenerate levels, and in PBEsol unless another came close there, so a higher one may be the true one. Only its likeliest places were calculated, so a lower one may have been missed. Only the nearest neighbours are listed, so longer bonds may be left out. HSE06 often makes so wide a gap too narrow, by a few tenths of an eV or, in the widest, by over 2 eV, so levels may lie further from one edge or both than is given, and one just inside the true gap may be missed. The edges' error also passes into the formation energies of charged states, and of those with a shallow or localised carrier.", "The functionals r²SCAN, HSE06 and DD-RSH-CAM agree that this defect can turn positive (a donor level), and that it is stable at a charge of +3, +2, +1 and 0. A level counts here however deep it is, and needn't dope the crystal. Further charges may be stable in DD-RSH-CAM. Of the levels that can be compared, (+3/+2) differs most: r²SCAN, HSE06 and DD-RSH-CAM put it 14%, 3% and 21% of the way up their gaps, and differ by 18% of the gap. These results aren't independent: each hybrid starts from r²SCAN's structures and spins and tries no other charge, and r²SCAN takes HSE06's band edges.", "Across a series of dopants between the atoms in this crystal, r²SCAN, HSE06 and DD-RSH-CAM agree on the trend of the levels that all three give as values. Among 9 dopants, 10 pairs of those levels have the same charges and lie at least 5% of the gap apart in some functional, and all three put 10 of these pairs in the same order. That leaves out any level that one of them doesn't settle, on which they may agree less. On whether a dopant can turn positive, negative, both or neither anywhere in the gap, they agree for 8 of the 9 whose stable charges all three give."]}, "run_times": {"this_property": ["Our DFT code, r²SCAN single point (7 atoms, 121 k-points): 4 s on 4 vCPUs (AMD EPYC).", "Our DFT code, HSE06 single point with band energies (7 atoms, 121 k-points, bands at 3 k-points): 31 s on 16 vCPUs (AMD EPYC).", "Our DFT code, r²SCAN single point with band energies (7 atoms, 432 k-points, bands at 4 k-points): 5 s on 4 vCPUs (AMD EPYC).", "Our DFT code, r²SCAN DFPT Γ-point phonons, permittivity and Born charges with their ground state (7 atoms, 256 k-points, further k-points of its own for the field's response): 15 s on 16 vCPUs (AMD EPYC).", "pydefect, finite-size charge corrections, 41 runs: 2 to 4 s each on 4 vCPUs, summing to 2.0 min.", "Its runs, timed or not, include those on the perfect crystal, and any on an element, but not those behind its hull of competing phases."]}}